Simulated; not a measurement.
{"formula": "PbCoBr4", "space_group": "Cmcm", "property": "relaxed structure and formation energy", "method": {"name": "r²SCAN+U+rVV10 (U = 2.3 eV on Co)", "program": "dft", "known_error": "On oxides and halides with a U in our tests, it missed measured formation enthalpies by 0.03 eV per atom and volumes by 2% on average. Its competing phases and elements may have used any of our builds. Put on one zero, their energies agreed within 0.13 meV per atom in nine of ten, but about one magnetic run in fifty ended in another state."}, "notes": ["A learned potential took the relaxation's first steps, and DFT finished it. No distortion of lower symmetry was looked for, except any that an order of spins or orbitals brings, so the crystal may be unstable against one.", "The values with spin–orbit coupling rest on a further run, with no atom moved and the spins started along c. All the others leave it out. In our tests on four compounds of Pb, formation energies lay 0.12 eV per atom below measured enthalpies on average without the coupling, and 0.03 below with it.", "The hull is built from a list of measured and predicted phases of these elements, in the same method. Most of those were relaxed by a learned potential and then loosely by DFT, which in a few left the potential's cell as it was.", "The energies of the metals with a U, and of O₂, F₂ and Cl₂, each have a shift that is fitted to measured formation enthalpies.", "A label such as Br1 counts that element's sites, in the structure's order.", "The formation energy is relative to fcc Pb, Co's fitted energy and solid Br₂.", "Our list of phases has no other structure of this formula, so none was compared.", "Its gap is called direct or indirect in the zone of the magnetic cell, which is twice as large as the crystal's primitive cell and folds its bands.", "In our tests on five chlorides and bromides, the gap in r²SCAN with a U was up to 1.5 eV too narrow.", "With spin–orbit coupling a gap in r²SCAN+U+rVV10 is usually too narrow, so it needn't be nearer the real one than the gap without.", "r²SCAN+U+rVV10 can choose the wrong magnetic order, or give one to a crystal that really has none."], "caution": "Some of these results are doubtful; see the notes after them.", "structure": {"cell": {"a": 7.91, "b": 10.467, "c": 9.4}, "sites": [["Pb", "4a", 0, 0, 0], ["Co", "4c", 0, 0.3811, 0.25], ["Br", "8f", 0, 0.2849, 0.0189], ["Br", "8g", 0.2531, 0.5167, 0.25]], "relaxed_in": "r²SCAN+U+rVV10 (U = 2.3 eV on Co)", "before_relaxation": {"source": "a calculated one from the Alexandria database", "space_group": "Cmcm", "cell": {"a": 7.994, "b": 11.411, "c": 9.275}, "sites": [["Pb", "4a", 0, 0, 0], ["Co", "4c", 0, 0.3645, 0.25], ["Br", "8f", 0, 0.2636, 0.027], ["Br", "8g", 0.2411, 0.4958, 0.25]]}}, "values": {"formation_energy_eV_per_atom": -0.787, "energy_above_hull_meV_per_atom": 80, "band_gap_eV": 2.52, "gap_is_direct": false, "least_direct_gap_eV": 2.6, "density_g_per_cm3": 5.0, "volume_Å3_per_atom": 32.43, "magnetic_order": "antiferromagnetic", "kind_of_order_is_decided_in_this_method": true, "net_moment_μB_per_formula_unit": 0.0, "formation_energy_with_spin_orbit_eV_per_atom": -0.738, "band_gap_with_spin_orbit_eV": 2.33, "dimensions_of_bonding": 3, "is_polar": false, "nearest_neighbours_Å": {"Co–Br": 2.39, "Pb–Br": 2.99}, "neighbours": {"Pb": "6 Br (2 at 2.99 and 4 at 3.06 Å) [PbBr₆ octahedron, angles 79 to 101°]", "Co": "4 Br (2 at 2.39 and 2 at 2.45 Å) [CoBr₄ tetrahedron, angles 104 to 130°]", "Br1": "1 Co at 2.39 Å and 1 Pb at 2.99 Å (Co–Br–Pb 118°)", "Br2": "1 Co at 2.45 Å and 2 Pb at 3.06 Å"}, "lowest_mixture_of_other_formulas": [{"formula": "CoBr2", "space_group": "P-3m1", "share_of_atoms": 0.5, "formation_energy_eV_per_atom": -0.679, "structure_is_from": "the Materials Project"}, {"formula": "PbBr2", "space_group": "Pnma", "share_of_atoms": 0.5, "formation_energy_eV_per_atom": -1.055, "structure_is_from": "the Materials Project"}], "energy_above_that_mixture_meV_per_atom": 80}, "notes_on_the_results": {"notes": ["Through its 6 Br, Pb shares edges with 2 Pb, and corners with 6 Co. Through its 4 Br, Co shares corners with 6 Pb.", "Occupations of the d shells' natural orbitals, out of 1 for each spin, with U = 2.3 eV on Co: Co, majority 1.00 × 4, 0.99 and minority 0.99 × 2, 0.14, 0.11, 0.09.", "The electrons with a U may settle in several states, and this is the lowest that a search found in this cell."]}, "run_times": {"relaxation_and_ground_state": ["The learned potential PET-OMat, first guess at the structure, which DFT may not use (12 atoms): 9 s on 4 vCPUs (AMD EPYC).", "r²SCAN+U+rVV10 single point, 16 runs: from 12 s (12 atoms, 3×3×3 k-mesh, light settings) to 39 s (12 atoms, 48 k-points, spin-polarised, light settings) on 4 vCPUs (Intel Xeon), summing to 7.2 min.", "r²SCAN+U+rVV10 single point, 12 runs (spin-polarised): from 6 s (24 atoms, 18 k-points, light settings) to 42 s (24 atoms, 64 k-points) on 16 vCPUs, summing to 3.3 min.", "r²SCAN+U+rVV10 search for the lowest filling of the orbitals, 2 runs (spin-polarised, light settings): 50 s (24 atoms, 4 k-points) and 1.8 min (12 atoms, 8 k-points) on 4 vCPUs (Intel Xeon).", "r²SCAN+U+rVV10 relaxation, 2 runs (12 atoms, spin-polarised): 16 s (32 k-points, 5 steps) and 20 s (36 k-points, 7 steps) on 16 vCPUs (Intel Xeon).", "r²SCAN+U+rVV10 single point with band energies, 5 runs (24 atoms, spin-polarised): from 31 s (12 k-points, bands at 16 k-points) to 2.3 min (64 k-points, bands at 57 k-points) on 16 vCPUs (Intel Xeon), summing to 5.7 min.", "r²SCAN+U+rVV10+SOC single point with band energies, 2 runs (24 atoms, 12 k-points): 81 s (with a search for the band edges over many further k-points) and 1.8 min (bands at 16 k-points) on 16 vCPUs (Intel Xeon).", "Together these used 4.1 vCPU-hours."]}}